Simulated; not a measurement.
{"material": "amorphous SiO₂/largely crystalline HfO₂ with an oxide layer of 50% Ba and 50% V", "family": "dipole layers between amorphous silica and largely crystalline hafnia", "design": {"dopant": "Ba", "codopant": "V", "share": 50}, "added_cations_1e14_per_cm2": {"Ba": 3.63, "V": 3.63}, "method": "Learned potentials made this structure. NEP89 quenched the two films, and PET-MAD relaxed them, and then, with every mass set to 25 u, melted the middle of the stack at 5000 K, held it at 3200 K for 4.5 ps, cooled it to 1400 K in 9 ps and then to 100 K, and relaxed it. r²SCAN at 500 eV (PAW, Γ point, dipole correction) then relaxed it for up to 12 steps, towards 0.12 eV/Å. Atoms tagged 0 stayed where the potentials put them, and those tagged 2 moved as one body. The undoped stacks' and crystalline oxides' values were calculated beforehand in the DFT code, with the same PAW files. A threshold shift is the vacuum step of a blank, which is the same stack with a layer of HfO₂, less this stack's.", "check_against_measurements": "This method missed its check: for six elements, differences between mean shifts were 0.32 V off, where 0.25 was allowed and predicting no change gives 0.44. That supports a large change's direction, and not its size. The other quantities are unchecked. No measured shift was compared for Ba. No measured shift was compared for V.", "limits": "There is no silicon channel, gate metal or fixed charge, and the layer was put at the interface by hand. The potentials have no explicit long-range electrostatics. PET-MAD's energies favour large dipoles more than r²SCAN's do, so it probably exaggerates differences between layers. The slab's free faces can set its gap. The melt's height is fixed by an assumed volume for each oxide, which the added thickness mostly repeats.", "note": "This is one small glass. Its step scatters from glass to glass by 0.6 to 1.2 V, depending on the layer, so only the mean of many is a prediction. A state's shares are as the DFT code divides it among the atoms, and another division would give other shares.", "zero_of_the_shifts": "The blank only adds HfO₂ to HfO₂, which should shift nothing, yet its vacuum step lies 0.26 ± 0.05 V from that of the stack with no layer, for an unknown cause. So the zero of these shifts is unsure by about that much, and those from the blank were mostly more negative than the measured ones.", "threshold_shift_of_all_cells_V": {"mean": -0.621, "standard_error": 0.083, "cells": 127, "mean_from_the_stack_with_no_layer": -0.362}, "r2SCAN": {"vacuum_step_hafnia_less_silica_eV": -0.541, "slab_gap_eV": 2.111, "highest_filled_state_shares": {"O": 0.95, "Si": 0.04, "Hf": 0.0, "Ba": 0.01, "V": 0.0}, "lowest_empty_state_shares": {"O": 0.25, "Si": 0.0, "Hf": 0.03, "Ba": 0.0, "V": 0.72}, "threshold_shift_V": -1.044, "largest_force_left_eV_per_angstrom": 0.087, "dopants": {"Ba": {"effective_coordination_number": 5.01, "oxygen_bond_angstrom": 2.689, "share_of_its_oxygens_on_Si": 0.45, "share_of_its_oxygens_on_Hf": 0.5}, "V": {"effective_coordination_number": 4.01, "oxygen_bond_angstrom": 1.732, "share_of_its_oxygens_on_Si": 0.0, "share_of_its_oxygens_on_Hf": 0.81}}, "Si_O_Si_bridges": 46, "oxygens_on_one_Si": 4, "O_O_bonds": 0}, "structure_from_the_learned_potentials": {"cell_angstrom": [10.5, 10.5, 30.0], "elements": "O O Si O O O O Si O O O Si O O O Si O Si Si O O O O O O O Si O Si Si O O O Si O O Si O Si O Si O O O O Si O O Si O Si O O O O Si O O Si O O Si Si O O Si Si O Si Si O O O Hf O Hf O Hf Hf Hf Hf Hf O O O O O Hf O O O O O O O Hf O Hf O Hf O Hf O O Hf O Hf O Hf O O O Hf O O O O Hf O O O O O Hf O Hf Hf O O O Hf O Hf O O O O Hf O Hf O O O O Ba O O O O V V V O O Ba Ba O O Ba O O O V O O O", "tags": "0111011001111001111101001101100101010000011001100000110001111011000011011112221212222212111212112221222111221211112221221212112112111111222221211111111111111111111111", "positions_angstrom": [[8.967, 6.445, 8.358], [9.827, 0.144, 13.089], [2.303, 2.687, 11.767], [5.003, 6.783, 9.933], [9.405, 0.626, 8.244], [8.656, 6.614, 12.587], [9.252, 4.97, 10.505], [9.169, 3.607, 6.489], [5.308, 5.463, 5.53], [5.347, 3.484, 13.364], [7.558, 9.186, 12.608], [7.55, 7.658, 12.005], [1.876, 9.858, 12.354], [7.286, 8.563, 8.121], [1.901, 3.538, 7.771], [0.571, 0.32, 12.147], [8.162, 0.278, 10.551], [2.053, 4.365, 9.147], [9.496, 10.412, 9.675], [2.8, 9.487, 9.877], [4.008, 9.13, 7.611], [3.648, 4.694, 9.296], [6.119, 5.39, 7.963], [0.86, 5.498, 9.031], [5.698, 0.109, 11.447], [7.268, 1.564, 12.813], [3.455, 10.267, 8.606], [7.574, 4.17, 12.273], [2.391, 8.707, 11.276], [6.698, 5.622, 6.411], [3.082, 10.198, 5.449], [0.271, 0.357, 10.533], [2.336, 0.606, 7.782], [7.285, 0.15, 11.897], [7.866, 4.524, 6.064], [1.132, 1.844, 12.473], [9.377, 0.523, 6.617], [7.292, 7.122, 6.055], [1.704, 3.716, 6.168], [3.676, 7.601, 5.315], [1.979, 0.696, 6.187], [3.855, 8.207, 11.899], [6.093, 7.087, 12.441], [3.804, 6.419, 7.495], [4.608, 0.813, 9.129], [4.071, 4.566, 13.322], [5.851, 2.622, 10.862], [8.884, 2.026, 6.165], [8.414, 7.812, 9.032], [9.402, 3.874, 8.074], [4.685, 5.792, 8.686], [0.396, 0.261, 6.04], [1.763, 3.476, 10.479], [2.795, 3.591, 13.037], [2.661, 4.949, 5.605], [9.754, 5.168, 8.979], [0.123, 4.007, 5.807], [10.093, 4.512, 13.077], [6.523, 2.975, 12.31], [4.133, 5.524, 12.038], [7.639, 7.566, 10.421], [7.172, 8.71, 6.488], [8.964, 5.017, 12.099], [3.513, 1.668, 11.397], [8.358, 9.813, 6.119], [4.127, 9.036, 5.994], [3.829, 6.07, 5.912], [2.122, 2.226, 5.612], [4.741, 6.929, 11.525], [4.902, 1.289, 10.65], [5.762, 9.239, 5.822], [9.62, 8.824, 9.362], [2.267, 10.118, 18.746], [7.198, 4.399, 17.409], [0.399, 4.304, 21.072], [3.846, 9.403, 23.15], [0.345, 5.522, 24.63], [2.093, 1.567, 24.254], [0.981, 1.187, 17.724], [7.342, 4.159, 23.16], [5.808, 5.556, 20.567], [2.094, 6.819, 24.258], [9.084, 5.569, 22.679], [7.346, 7.967, 24.685], [9.082, 0.319, 22.667], [0.344, 7.965, 24.681], [1.766, 1.19, 15.989], [0.344, 4.156, 23.156], [7.165, 9.565, 21.01], [9.959, 10.407, 17.052], [5.762, 4.386, 18.96], [5.597, 8.289, 22.869], [5.821, 5.674, 16.597], [2.093, 5.568, 22.675], [3.833, 4.597, 20.926], [7.1, 8.409, 19.338], [7.342, 2.714, 24.683], [7.344, 9.405, 23.15], [9.09, 3.043, 22.867], [9.106, 5.141, 20.416], [9.093, 8.289, 22.866], [0.343, 9.404, 23.152], [7.338, 0.272, 24.625], [1.38, 5.259, 16.315], [5.568, 0.579, 20.53], [0.108, 1.171, 19.89], [9.09, 1.568, 24.253], [5.592, 3.042, 22.869], [2.211, 0.683, 20.509], [5.595, 5.571, 22.677], [3.772, 9.73, 20.936], [3.966, 1.822, 20.715], [1.92, 5.516, 20.369], [7.788, 0.393, 18.53], [3.845, 0.269, 24.623], [2.096, 3.04, 22.864], [0.344, 2.712, 24.676], [8.823, 0.512, 20.476], [5.591, 0.32, 22.665], [3.844, 7.964, 24.681], [7.262, 1.634, 20.767], [2.094, 8.289, 22.866], [9.805, 8.173, 15.533], [5.596, 6.818, 24.263], [5.378, 1.69, 18.588], [3.708, 5.461, 16.762], [5.592, 1.565, 24.253], [2.186, 7.471, 19.914], [7.177, 2.524, 16.678], [0.336, 0.272, 24.623], [3.969, 3.251, 19.064], [7.361, 4.384, 21.156], [3.693, 8.535, 18.982], [3.786, 7.521, 17.23], [7.878, 8.263, 17.428], [0.747, 9.487, 21.019], [7.341, 5.522, 24.641], [9.093, 6.82, 24.262], [3.841, 2.712, 24.683], [3.844, 4.156, 23.157], [2.091, 0.317, 22.67], [2.228, 2.226, 18.987], [3.844, 5.522, 24.632], [7.645, 6.608, 20.014], [0.814, 6.74, 13.757], [9.011, 5.093, 16.45], [0.308, 5.339, 18.814], [1.401, 7.488, 11.376], [2.964, 5.067, 18.671], [0.037, 4.703, 17.23], [9.596, 8.727, 17.048], [6.608, 1.082, 17.517], [5.996, 0.122, 16.275], [9.188, 9.027, 19.652], [6.064, 7.97, 15.558], [3.961, 1.642, 15.187], [5.466, 9.649, 18.902], [0.348, 7.991, 18.037], [9.883, 2.228, 14.569], [8.502, 4.147, 18.833], [3.785, 5.387, 14.662], [5.224, 7.324, 19.794], [0.316, 8.254, 19.876], [4.037, 3.475, 16.991], [0.071, 2.97, 17.19], [10.384, 6.906, 20.746]]}, "structure_after_r2SCAN": {"cell_angstrom": [10.5, 10.5, 30.0], "elements": "O O Si O O O O Si O O O Si O O O Si O Si Si O O O O O O O Si O Si Si O O O Si O O Si O Si O Si O O O O Si O O Si O Si O O O O Si O O Si O O Si Si O O Si Si O Si Si O O O Hf O Hf O Hf Hf Hf Hf Hf O O O O O Hf O O O O O O O Hf O Hf O Hf O Hf O O Hf O Hf O Hf O O O Hf O O O O Hf O O O O O Hf O Hf Hf O O O Hf O Hf O O O O Hf O Hf O O O O Ba O O O O V V V O O Ba Ba O O Ba O O O V O O O", "tags": "0111011001111001111101001101100101010000011001100000110001111011000011011112221212222212111212112221222111221211112221221212112112111111222221211111111111111111111111", "positions_angstrom": [[8.967, 6.445, 8.358], [9.785, 0.078, 12.927], [2.32, 2.631, 11.734], [5.019, 6.827, 9.885], [9.405, 0.626, 8.244], [8.687, 6.548, 12.577], [9.238, 4.946, 10.485], [9.169, 3.607, 6.489], [5.308, 5.463, 5.53], [5.372, 3.409, 13.272], [7.568, 9.117, 12.601], [7.59, 7.596, 11.996], [1.857, 9.748, 12.312], [7.286, 8.563, 8.121], [1.901, 3.538, 7.771], [0.595, 0.253, 12.08], [8.185, 0.223, 10.526], [2.05, 4.36, 9.148], [9.523, 10.39, 9.655], [2.849, 9.48, 9.884], [4.008, 9.13, 7.611], [3.644, 4.698, 9.287], [6.119, 5.39, 7.963], [0.86, 5.498, 9.031], [5.743, 0.061, 11.435], [7.306, 1.508, 12.79], [3.455, 10.267, 8.606], [7.627, 4.102, 12.276], [2.434, 8.634, 11.235], [6.698, 5.622, 6.411], [3.082, 10.198, 5.449], [0.326, 0.34, 10.464], [2.336, 0.606, 7.782], [7.342, 0.086, 11.89], [7.866, 4.524, 6.064], [1.182, 1.757, 12.446], [9.377, 0.523, 6.617], [7.292, 7.122, 6.055], [1.704, 3.716, 6.168], [3.676, 7.601, 5.315], [1.979, 0.696, 6.187], [3.888, 8.151, 11.914], [6.129, 7.01, 12.403], [3.804, 6.419, 7.495], [4.608, 0.813, 9.129], [4.129, 4.508, 13.182], [5.929, 2.563, 10.806], [8.884, 2.026, 6.165], [8.414, 7.812, 9.032], [9.402, 3.874, 8.074], [4.685, 5.792, 8.686], [0.396, 0.261, 6.04], [1.774, 3.418, 10.446], [2.807, 3.59, 12.959], [2.661, 4.949, 5.605], [9.754, 5.168, 8.979], [0.123, 4.007, 5.807], [10.163, 4.42, 12.99], [6.58, 2.912, 12.261], [4.227, 5.427, 11.875], [7.658, 7.548, 10.416], [7.172, 8.71, 6.488], [9.005, 4.965, 12.082], [3.573, 1.639, 11.41], [8.358, 9.813, 6.119], [4.127, 9.036, 5.994], [3.829, 6.07, 5.912], [2.122, 2.226, 5.612], [4.778, 6.891, 11.481], [4.951, 1.248, 10.643], [5.762, 9.239, 5.822], [9.64, 8.803, 9.339], [2.417, 9.826, 18.398], [7.382, 4.13, 17.099], [0.555, 4.0, 20.71], [4.002, 9.085, 22.782], [0.501, 5.203, 24.262], [2.249, 1.248, 23.885], [1.131, 0.892, 17.385], [7.498, 3.841, 22.792], [5.96, 5.25, 20.207], [2.251, 6.5, 23.89], [9.24, 5.251, 22.31], [7.502, 7.648, 24.317], [9.238, 0.0, 22.299], [0.5, 7.646, 24.313], [1.91, 0.879, 15.661], [0.5, 3.837, 22.787], [7.338, 9.252, 20.637], [10.067, 10.17, 16.726], [5.908, 4.083, 18.606], [5.753, 7.97, 22.501], [6.0, 5.427, 16.32], [2.249, 5.25, 22.307], [3.992, 4.278, 20.572], [7.236, 8.1, 18.972], [7.498, 2.396, 24.315], [7.5, 9.086, 22.782], [9.247, 2.724, 22.498], [9.256, 4.836, 20.056], [9.249, 7.97, 22.498], [0.499, 9.086, 22.784], [7.495, -0.046, 24.256], [1.515, 5.001, 16.012], [5.734, 0.278, 20.172], [0.274, 0.873, 19.56], [9.246, 1.25, 23.884], [5.748, 2.724, 22.501], [2.358, 0.392, 20.159], [5.752, 5.252, 22.308], [3.923, 9.418, 20.583], [4.133, 1.508, 20.35], [2.072, 5.225, 20.039], [7.93, 0.134, 18.162], [4.002, -0.049, 24.255], [2.252, 2.721, 22.496], [0.5, 2.394, 24.308], [8.982, 0.205, 20.12], [5.747, 0.001, 22.297], [4.001, 7.645, 24.312], [7.416, 1.324, 20.415], [2.25, 7.971, 22.498], [9.935, 7.97, 15.195], [5.752, 6.5, 23.895], [5.538, 1.407, 18.202], [3.922, 5.225, 16.512], [5.748, 1.246, 23.885], [2.314, 7.172, 19.545], [7.353, 2.281, 16.302], [0.492, -0.047, 24.255], [4.114, 2.946, 18.709], [7.514, 4.093, 20.79], [3.846, 8.264, 18.673], [3.964, 7.286, 16.922], [8.005, 8.006, 17.071], [0.893, 9.181, 20.654], [7.497, 5.204, 24.272], [9.249, 6.501, 23.894], [3.997, 2.393, 24.314], [4.0, 3.837, 22.789], [2.247, -0.002, 22.302], [2.393, 1.924, 18.629], [4.0, 5.203, 24.264], [7.794, 6.267, 19.55], [1.033, 6.525, 13.666], [9.165, 4.816, 16.114], [0.455, 5.083, 18.493], [1.5, 7.376, 11.239], [3.112, 4.774, 18.351], [0.189, 4.44, 16.92], [9.72, 8.49, 16.722], [6.771, 0.826, 17.136], [6.143, -0.126, 15.895], [9.348, 8.746, 19.252], [6.124, 7.742, 15.277], [4.073, 1.362, 14.851], [5.622, 9.364, 18.537], [0.484, 7.711, 17.671], [9.779, 2.122, 14.44], [8.694, 3.789, 18.485], [3.892, 5.432, 14.452], [5.377, 7.032, 19.461], [0.466, 7.949, 19.511], [4.182, 3.217, 16.622], [0.262, 2.71, 16.885], [10.507, 6.619, 20.397]]}, "run_times": ["melt and quench of 2 cells with the learned potential PET-MAD, 64 runs (166 atoms): 2,913 to 5,235 s each on 4 vCPUs (AMD EPYC, Intel Xeon).", "r²SCAN relaxation, 128 runs (166 atoms): 122 to 1,188 s each on 16 vCPUs (AMD EPYC, Intel Xeon).", "HSE06 single point, 4 runs (166 atoms): 581 to 1,053 s each on 16 vCPUs (AMD EPYC)."]}